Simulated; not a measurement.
{"formula": "YMnCuSi2", "space_group": "I-4m2", "property": "magnetocrystalline anisotropy and orbital moments", "method": {"name": "r²SCAN with spin–orbit coupling, in the projected form, by second variation, summed by tetrahedra", "program": "dft", "known_error": "On 20 ferromagnetic metals in our tests, given their measured structures and orders, it had the measured easy direction for 16 and the anisotropy constant within a factor of two for 10, but another order can reverse its sign. r²SCAN has no unique form for spins that can tilt. On 60 random magnets with small cells, in the DFT code but with smearing, older PAW data and coarser k-meshes, the spin–orbit part in its multicollinear form, which we trust less, differed from the projected form's by a median of 21%, and had the other sign for 6. In the projected form, second variation came within 10% of self-consistent runs for 56 of the 58 of those that had both."}, "notes": ["The anisotropy is for 0 K, and includes the dipolar energy. We haven't tested the orbital moments against measurements.", "The remaining notes are on the crystal's structure and ground state.", "r²SCAN can give a metal moments that are too large, or that the real one lacks, and can choose the wrong order."], "structure": {"cell": {"a": 3.986, "c": 10.235}, "sites": [["Y", "2a", 0, 0, 0], ["Mn", "2c", 0, 0.5, 0.25], ["Cu", "2d", 0, 0.5, 0.75], ["Si", "4e", 0, 0, 0.3838]], "relaxed_in": "r²SCAN", "starting_structure": "a calculated one from the Open Quantum Materials Database"}, "values": {"anisotropy_constant_MJ_per_m3": -0.36, "anisotropy_energy_meV_per_magnetic_atom": -0.18, "easy_plane_at_right_angles_to": "c", "direction_is_clear_of_the_k_point_error": true, "field_that_turns_it_out_of_the_plane_T": 1.8, "spin_magnetisation_T": 0.5, "orbital_moments_μB": {"spins along c": {"Mn": 0.009, "Cu": 0.004}, "spins along a": {"Mn": 0.015, "Cu": 0.003}}}, "ground_state": {"method": "r²SCAN", "program": "dft", "energy_above_hull_meV_per_atom": 22, "magnetic_order": "ferromagnetic"}, "notes_on_the_results": {"notes": ["Spin–orbit coupling is added to the collinear state by second variation. In r²SCAN the spin moments within atomic spheres are Y 0.05, Mn 3.28, Cu 0.04, Si −0.05 μB.", "The spins lie in the plane at right angles to c. Along c they cost 0.184 meV per magnetic atom more, so K = −0.363 MJ/m³, to within about 0.006 from the k-points and how they are summed.", "In meV per magnetic atom, the energy along a less that along c is made of −0.163 from spin–orbit coupling in second variation with smearing, −0.003 from removing the smearing and −0.017 from the dipolar fields between the atoms (without a sample's shape). Half the change in each element's spin–orbit energy is Y −0.012, Mn −0.121, Cu −0.030, Si +0.000. That splits what two elements cause together equally between them, and would add up to the first part if second order were exact.", "Orbital moments are means over a site's atoms, projected on orthogonalised (Löwdin) atomic orbitals, in second variation, and positive where parallel to the atom's spin.", "As a magnet it has no easy axis, and so no magnetic hardness.", "The dipolar part is summed over the spin density of the run without spin–orbit coupling. It leaves out each atom's field on itself, taking an atom to be all the points that lie nearest to it. With touching spheres as the atoms, it would be −0.016 meV per magnetic atom, in place of −0.017.", "In its projected form, r²SCAN sees the spin density only along the direction that is being tested, so a tilt of the spins away from that direction has no exchange field.", "The finest k-mesh has 4,096 points. The directions' energies are summed on it by tetrahedra, which have no smearing but converge more slowly with the k-mesh. The density, the spin and orbital moments and the elements' shares have a Gaussian smearing of 0.1 eV. The PAW data and the cutoff, of 528 eV, are the defaults of the DFT code."]}, "run_times": {"this_property": ["r²SCAN single point (5 atoms, 512 k-points, spin-polarised): 20 s on 4 vCPUs (Intel Xeon).", "NumPy and SciPy, dipolar sum over the spin density: 4 s on 4 vCPUs (Intel Xeon).", "r²SCAN single point with force-theorem magnetic anisotropy, continued from the converged state, 2 runs (5 atoms, 512 k-points, spin-polarised): 66 s and 3.1 min (4,096-point k-mesh for the non-self-consistent bands) on 4 vCPUs (Intel Xeon).", "Together these used 19 vCPU-minutes."]}}